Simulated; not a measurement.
{"formula": "Ba2CaPo3", "space_group": "P-3m1", "property": "refractive index and optical absorption", "method": {"name": "r²SCAN with spin–orbit coupling, by independent particles, with the shift that would give HSE06's gap without the coupling, and without excitons, local fields or phonons", "program": "dft", "known_error": "In our tests it missed 15 measured gaps of compounds of Tl, Pb or Bi by 0.4 eV on average, mostly too low, and eight refractive indices were 4% too high."}, "notes": ["Each transition is smeared by 0.1 eV, which limits how well an onset is placed.", "The remaining notes are on the crystal's structure and ground state.", "Nearly all the compounds of Po from which the hull is built are copies of like elements' compounds, so a missing competing phase is likelier than usual.", "Without spin–orbit coupling, the gap in r²SCAN+rVV10 of a compound of Pb, Bi or Po can be far wider than the real one, as it is in PbTe and Bi₂Te₃.", "With spin–orbit coupling a gap in r²SCAN+rVV10 is usually too narrow, so it needn't be nearer the real one than the gap without."], "structure": {"cell": {"a": 4.898, "c": 12.031}, "sites": [["Ba", "2d", "1/3", "2/3", 0.3231], ["Ca", "1a", 0, 0, 0], ["Po", "1b", 0, 0, 0.5], ["Po", "2d", "1/3", "2/3", 0.8547]], "relaxed_in": "r²SCAN+rVV10", "starting_structure": "a guess, made by putting other elements into another crystal's structure, with its cell estimated from like compounds, by learned potentials and a fit to DFT's volumes"}, "values": {"refractive_index_at_long_wavelengths": 2.65, "electronic_permittivity": 7.0, "refractive_index_at_589_nm": 3.21, "refractive_index_at_589_nm_by_polarisation": {"across c": 3.2, "along c": 3.24}, "birefringence_at_long_wavelengths": 0.015, "birefringence_at_589_nm": 0.047, "abbe_number": null, "onset_of_direct_absorption_at_1_per_μm_eV": 1.83, "onset_above_band_gap_eV": 0.59, "onset_of_direct_absorption_at_10_per_μm_eV": 2.13, "direct_absorption_at_589_nm_per_μm": 9.7, "efficiency_of_an_ideal_solar_cell_0.5_μm_thick_by_direct_absorption_percent": 15.9}, "ground_state": {"method": "r²SCAN+rVV10", "program": "dft", "energy_above_hull_meV_per_atom": 19, "magnetic_order": "none"}, "notes_on_the_results": {"notes": ["Every transition is moved up by 0.11 eV, which without the coupling would make the least direct gap 2.44 eV, as in HSE06. The coupling narrows r²SCAN's least direct gap by 0.61 eV, to 1.72 eV, which the shift makes 1.83 eV. It narrows r²SCAN's band gap by 0.71 eV, and the same change turns the 1.95 eV in HSE06 into 1.24 eV.", "Up to 9 eV, the mean ε₂, smoothed by 0.1 eV, has a peak of 8.3 at 5.2 eV.", "Light of 589 nm lies above the direct gap, so the index there is the real part of a complex one, which we haven't tested and which can change fast with the wavelength. The mean index doesn't rise from 656 nm to 486, where it is 3.26 and 3.12, so it has no Abbe number.", "Sunlight (AM1.5G) offers 38.2 mA/cm² above the band gap of 1.24 eV, of which a film 500 nm thick on a mirror, with no reflection at its front, absorbs 18.7 by direct transitions. With only the radiative loss of a perfect absorber with that gap, a film's efficiency would be 15.9%. With so indirect a gap a real film also absorbs with a phonon's help, as silicon does, and could be far more efficient.", "Without the coupling, by the same functional and shift, absorption would reach 1 per μm at 2.44 eV, which is 0.49 eV above its band gap of 1.95 eV; the index at 589 nm would be 2.93; a film's efficiency would be 10.3%."]}, "run_times": {"this_property": ["r²SCAN single point, 2 runs (6 atoms): 11 s (50 k-points) and 13 s (144 k-points) on 4 vCPUs (Intel Xeon).", "r²SCAN single point with band energies, 2 runs (6 atoms, 50 k-points): 13 s (bands at 20 k-points) and 20 s (bands at 51 k-points) on 4 vCPUs (Intel Xeon).", "HSE06 single point with band energies (6 atoms, 50 k-points, bands at 1 k-point): 25 s on 16 vCPUs (Intel Xeon).", "r²SCAN+SOC single point with band energies (6 atoms, 50 k-points, with a search for the band edges over many further k-points): 1.7 min on 16 vCPUs (Intel Xeon).", "r²SCAN+SOC single point with independent-particle optics (6 atoms, 243 k-points, 6,561-point k-mesh for the optics, 114 empty bands): 41 min on 32 vCPUs (Intel Xeon).", "r²SCAN single point with independent-particle optics (6 atoms, 243 k-points, 6,561-point k-mesh for the optics, 57 empty bands): 4.8 min on 16 vCPUs (Intel Xeon).", "r²SCAN single point with independent-particle optics (6 atoms, 72 k-points, 57 empty bands, k·p interpolation between the k-points): 8.3 min on 4 vCPUs (Intel Xeon).", "Together these used 24 vCPU-hours."]}}